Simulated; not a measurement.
{"material": "amorphous Sn₆₉Ga₂₅In₆ oxide", "family": "amorphous oxide semiconductors", "design": {"base": "Sn", "second": "Ga", "second_percent": 25, "third": "In", "third_percent": 6, "fourth": null, "fourth_percent": 0}, "nominal_atomic_percent": {"Ga": 8.79, "In": 2.11, "O": 64.85, "Sn": 24.25}, "method": "One cell of this glass, which learned potentials quenched from the melt and DFT then relaxed. One cell's values scatter about the glass's. Springs kept the hot anions from pairing. So fast a quench leaves more disorder than a real glass has, and the composition may really crystallise or unmix. VASP then calculated the cells in r²SCAN+rVV10 at one k-point, without spin. A cell counts as relaxed if no force is over 0.15 eV/Å. A learned potential proposes how the ions follow a strain or a field, and directions in which it slides are pinned. That can leave one cell's modulus a fifth too high. The moduli are Voigt's averages, an upper bound. Neighbours are counted within 1.32 times the cation's usual distance to its three nearest anions, and their means are over the cations. The mean bond length averages each kind of bond's median. The formation energy is from the elements' crystals and molecules, whose runs had their own cutoff and k-meshes, with no correction. The electrons' responses are plain r²SCAN's. The spectrum is of independent electrons on a finer mesh, with the empty bands raised by HSE06's shift. Tauc's line is fitted where α is 30,000 to 200,000 per cm, and no gap is given where it ends well below the cells' lowest transitions. The index is at 633 nm, from ε∞ in a finite field, with that spectrum's dispersion.", "check_against_measurements": {"summary": "Against measurements on dense films and bulk glasses of oxides and oxynitrides, this method's mean error, and its root-mean-square error in a change, were: density 1% low and 5% (45 cases); Young's modulus 18% low and 21% (29 cases); index 1% high and 3% (34 cases); dielectric constant κ 3% low and 37% (76 cases); Tauc gap 13% low and 23% (31 cases, and 1 with no value). Over amorphous materials of all sorts, they were 1% high and 2% for 50 bond lengths, and 1% high and 13% for 53 coordination numbers. No formation energy or thermal conductivity was compared.", "properties": {"density": {"bar": "met", "least_change_taken_as_resolved": "12%"}, "Young's modulus": {"bar": "missed, with an error in a change of 21% (23% among films), against a bar of 11% and 64% for predicting no change", "least_change_taken_as_resolved": "26%"}, "refractive index": {"bar": "missed, with an error in a change of 4.1% among films, against a bar of 3.5% and 19% for predicting no change", "least_change_taken_as_resolved": "7%"}, "dielectric constant κ": {"bar": "missed, with an error in a change of 37% (45% among films), against a bar of 15% and 90% for predicting no change", "least_change_taken_as_resolved": "57%"}, "mean bond length": {"bar": "missed, with an error in a change of 2.7% among films, against a bar of 2% and 22% for predicting no change", "least_change_taken_as_resolved": "4%"}, "mean coordination number": {"bar": "missed, with an error in a change of 13% (15% among films), against a bar of 10% and 69% for predicting no change", "least_change_taken_as_resolved": "17%"}}}, "atoms_in_the_cell": {"Ga": 9, "In": 1, "O": 65, "Sn": 25}, "density_g_per_cm3": 6.489, "youngs_modulus_gpa": 141.618, "mean_coordination": 5.657, "mean_bond_length_angstrom": 2.041, "formation_energy_ev_per_atom": -1.8, "bulk_modulus_gpa": 131.727, "shear_modulus_gpa": 53.61, "failures": [], "structure_from_the_learned_potential": {"cubic_cell_side_angstrom": 10.677, "positions_angstrom": {"Ga": [[5.571, 1.632, 3.915], [1.41, 8.805, 0.366], [1.605, 3.891, 6.131], [0.964, 1.362, 0.968], [4.307, 7.319, 5.754], [9.39, 10.17, 0.249], [6.091, 4.528, 6.031], [9.987, 4.18, 0.641], [1.756, 8.58, 4.855]], "In": [[0.928, 0.423, 6.39]], "O": [[7.89, 9.988, 2.791], [0.817, 1.694, 2.749], [2.742, 1.419, 0.385], [2.413, 9.707, 1.754], [5.169, 8.405, 0.651], [3.301, 7.821, 4.143], [1.738, 10.366, 4.586], [2.376, 4.735, 4.178], [3.459, 3.405, 6.769], [6.693, 0.364, 4.792], [7.72, 9.339, 0.041], [0.858, 1.075, 8.366], [10.673, 5.488, 10.159], [6.037, 2.784, 5.419], [8.405, 2.426, 4.095], [0.399, 9.048, 6.616], [4.174, 0.92, 4.972], [0.793, 4.683, 1.752], [5.886, 8.167, 5.681], [8.402, 8.279, 8.563], [4.706, 6.727, 7.579], [5.738, 4.278, 7.863], [8.566, 8.317, 4.828], [8.623, 3.648, 1.74], [6.26, 1.47, 2.183], [8.097, 10.19, 6.986], [9.365, 5.897, 3.079], [2.835, 4.093, 9.563], [0.542, 10.474, 0.062], [3.485, 4.405, 1.298], [4.577, 6.521, 2.366], [8.91, 0.614, 9.364], [7.293, 7.6, 2.648], [0.292, 3.768, 7.726], [2.066, 5.562, 6.91], [6.355, 0.782, 10.459], [7.941, 5.963, 0.238], [4.812, 5.485, 5.129], [1.495, 2.215, 5.419], [2.7, 8.112, 6.465], [9.693, 0.632, 5.342], [7.822, 5.008, 5.504], [0.46, 8.02, 9.345], [4.022, 2.644, 3.157], [3.047, 0.267, 7.232], [10.417, 9.765, 2.826], [0.224, 2.705, 10.589], [2.843, 9.203, 9.696], [2.793, 6.608, 9.245], [5.482, 6.123, 10.112], [9.088, 1.064, 1.321], [4.167, 1.801, 9.004], [5.44, 9.398, 8.566], [5.972, 3.524, 0.078], [5.178, 9.634, 2.918], [2.139, 7.218, 1.168], [6.376, 1.223, 7.54], [0.544, 7.47, 3.931], [10.609, 4.466, 5.153], [8.402, 5.597, 8.345], [10.207, 6.698, 6.915], [6.308, 4.731, 2.736], [8.697, 2.791, 7.191], [9.912, 8.158, 0.859], [8.445, 3.337, 9.895]], "Sn": [[3.705, 5.024, 7.982], [4.187, 4.723, 3.271], [3.678, 8.335, 2.256], [0.652, 5.509, 3.586], [6.954, 4.782, 9.417], [2.005, 5.474, 0.223], [9.365, 7.058, 9.835], [8.124, 4.36, 3.565], [4.511, 7.89, 9.338], [6.715, 9.091, 4.241], [7.482, 2.244, 0.727], [9.449, 4.777, 6.809], [4.048, 2.915, 0.022], [9.973, 2.286, 8.796], [7.856, 1.38, 6.036], [9.522, 0.77, 3.338], [9.147, 8.503, 6.713], [6.371, 10.12, 1.347], [4.512, 1.631, 6.897], [7.151, 10.314, 8.8], [2.497, 1.417, 3.915], [2.656, 0.439, 9.174], [1.358, 7.346, 7.699], [9.367, 8.069, 2.907], [6.289, 6.494, 1.344]]}}, "structure_relaxed_by_dft": {"cubic_cell_side_angstrom": 10.672, "positions_angstrom": {"Ga": [[5.57, 1.634, 3.909], [1.412, 8.801, 0.372], [1.618, 3.896, 6.111], [0.947, 1.367, 0.968], [4.3, 7.315, 5.752], [9.384, 10.153, 0.251], [6.094, 4.529, 6.036], [9.972, 4.18, 0.637], [1.739, 8.578, 4.865]], "In": [[0.93, 0.433, 6.384]], "O": [[7.885, 9.983, 2.777], [0.801, 1.694, 2.754], [2.738, 1.42, 0.397], [2.424, 9.72, 1.761], [5.151, 8.411, 0.649], [3.279, 7.797, 4.145], [1.738, 10.363, 4.578], [2.374, 4.749, 4.184], [3.464, 3.4, 6.765], [6.694, 0.359, 4.79], [7.703, 9.328, 0.028], [0.854, 1.07, 8.367], [10.671, 5.493, 10.154], [6.037, 2.785, 5.409], [8.402, 2.427, 4.096], [0.4, 9.045, 6.603], [4.168, 0.92, 4.965], [0.792, 4.671, 1.754], [5.882, 8.174, 5.684], [8.399, 8.265, 8.557], [4.713, 6.725, 7.585], [5.742, 4.274, 7.869], [8.563, 8.317, 4.825], [8.612, 3.64, 1.745], [6.251, 1.466, 2.175], [8.105, 10.188, 6.985], [9.355, 5.893, 3.065], [2.84, 4.087, 9.561], [0.545, 10.466, 0.055], [3.49, 4.415, 1.296], [4.573, 6.519, 2.366], [8.907, 0.618, 9.359], [7.288, 7.596, 2.645], [0.299, 3.768, 7.718], [2.074, 5.567, 6.916], [6.346, 0.785, 10.454], [7.948, 5.954, 0.246], [4.808, 5.484, 5.131], [1.506, 2.213, 5.399], [2.711, 8.131, 6.486], [9.692, 0.63, 5.341], [7.824, 5.011, 5.502], [0.463, 8.016, 9.342], [4.011, 2.649, 3.142], [3.043, 0.262, 7.227], [10.414, 9.753, 2.827], [0.228, 2.714, 10.575], [2.848, 9.2, 9.686], [2.798, 6.608, 9.263], [5.495, 6.128, 10.11], [9.091, 1.064, 1.317], [4.172, 1.797, 9.007], [5.439, 9.4, 8.562], [5.973, 3.528, 0.082], [5.172, 9.625, 2.924], [2.122, 7.211, 1.191], [6.372, 1.222, 7.529], [0.529, 7.462, 3.936], [10.605, 4.466, 5.142], [8.402, 5.59, 8.336], [10.211, 6.693, 6.912], [6.299, 4.721, 2.737], [8.692, 2.795, 7.181], [9.902, 8.156, 0.857], [8.441, 3.332, 9.887]], "Sn": [[3.71, 5.018, 7.982], [4.182, 4.724, 3.274], [3.67, 8.33, 2.267], [0.649, 5.509, 3.578], [6.958, 4.779, 9.415], [2.004, 5.468, 0.226], [9.361, 7.053, 9.829], [8.114, 4.357, 3.564], [4.511, 7.89, 9.334], [6.713, 9.088, 4.24], [7.479, 2.241, 0.726], [9.451, 4.773, 6.801], [4.05, 2.909, 0.034], [9.969, 2.29, 8.785], [7.855, 1.381, 6.029], [9.523, 0.768, 3.337], [9.147, 8.499, 6.71], [6.36, 10.108, 1.342], [4.508, 1.624, 6.893], [7.148, 10.319, 8.792], [2.499, 1.404, 3.892], [2.652, 0.443, 9.172], [1.364, 7.344, 7.699], [9.362, 8.061, 2.906], [6.288, 6.479, 1.352]]}}, "run_times": ["melt and quench on the learned potential PET-MAD-S 1.6 (with VASP's single points, to correct its pressure), 6 runs (97 to 102 atoms): 2,468 to 3,728 s each on 16 vCPUs (AMD EPYC, Intel Xeon).", "r²SCAN+rVV10 relaxation in VASP, 6 runs (97 to 102 atoms): 698 to 1,508 s each on 16 vCPUs (AMD EPYC).", "r²SCAN response to a field in VASP, 4 runs (97 to 102 atoms): 1,932 to 3,367 s each on 16 vCPUs (AMD EPYC).", "r²SCAN+rVV10 force constants in VASP, 4 runs (97 to 102 atoms): 1,760 to 2,456 s each on 16 vCPUs (AMD EPYC).", "r²SCAN+rVV10 elastic constants in VASP, 6 runs (97 to 102 atoms): 2,094 to 5,339 s each on 16 vCPUs (AMD EPYC, Intel Xeon).", "HSE06 levels in VASP, 4 runs (97 to 102 atoms): 261 to 433 s each on 16 vCPUs (AMD EPYC).", "r²SCAN optical spectrum in VASP, 4 runs (97 to 102 atoms): 1,873 to 3,138 s each on 16 vCPUs (AMD EPYC)."]}